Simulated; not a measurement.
{"formula": "Sr2Ir2Cu", "space_group": "Immm", "property": "orbital make-up of the electronic states", "method": {"name": "r²SCAN, with Löwdin's projections of the states", "program": "our DFT code", "known_error": "In our tests on 61 crystals, our DFT code and VASP agreed within 0.05 eV on a centre and 1 point on a share nine times in ten, but another choice of orbitals often changes a share by 10 to 60% of itself, and typically moves a centre by 0.1 eV, or by 0.3 for an early metal's d and 0.7 for a metal's p."}, "notes": ["Our DFT code projects the states on free atoms' orbitals, made orthogonal by Löwdin's method, and our own script averages over energy, so counts and shares are approximate.", "A shell's centre is the mean energy of the middle 80% of its filled states, over all its element's atoms, and its marks are the means around their 10% and 90% points. Its count includes its share of the bonds, so a formally empty shell has one too.", "Energies are from the Fermi level, and states are counted down to −12 eV. A shell may have gaps between its marks, so its centre is a mean and needn't be a level. Weight in a distant band can pull a mark far out, and the centre too.", "Densities of states are of both spins, and are converged to about 5%, except beside narrow peaks and in dips. Those at the Fermi level are averaged over about 0.1 eV, so beside a steep edge they take in its tail.", "The rest of the states lies in shells that aren't named, such as most elements' outer s, or in no orbital, as between the atoms. Most metals' empty p shells aren't projected on, so their neighbours' counts and shares take in part of that weight.", "The empty d shell of Sr is projected on for the shares, and not for the counts.", "The d shell of Sr is wide enough to take in part of the neighbours' states, so its weight at the Fermi level can be too high.", "These states are calculated without spin–orbit coupling, which would split Ir 5d."], "structure": {"cell": {"a": 4.583, "b": 5.055, "c": 9.634}, "sites": [["Sr", "4i", 0, 0, 0.3093], ["Ir", "4g", 0, 0.255, 0], ["Cu", "2b", 0, 0.5, 0.5]], "relaxed_in": "r²SCAN", "starting_structure": "a calculated one from the Alexandria database"}, "values": {"filled_shells": {"Ir 5d": {"electrons_per_atom": 8.3, "centre_eV": -2.77, "lower_mark_eV": -4.6, "upper_mark_eV": -1.2}, "Cu 3d": {"electrons_per_atom": 9.8, "centre_eV": -2.94, "lower_mark_eV": -3.9, "upper_mark_eV": -1.8}}, "states_at_the_fermi_level_per_eV_per_atom": 0.29, "mean_states_per_eV_per_atom_in_ranges_from_the_fermi_level": {"−1.5 to 0 eV": 0.52, "−0.3 to 0 eV": 0.32, "0 to 0.3 eV": 0.51, "0 to 1.5 eV": 0.67}, "shares_at_the_fermi_level_percent": {"Ir 5d": 54, "Sr 4d": 23, "Cu 3d": 3, "the rest": 20}, "states_at_the_fermi_level_per_eV_per_atom_of_its_element": {"Sr 4d": 0.17, "Ir 5d": 0.4, "Cu 3d": 0.047}}, "ground_state": {"method": "r²SCAN", "program": "our DFT code", "energy_above_hull_meV_per_atom": 15, "magnetic_order": "none"}, "notes_on_the_results": {"notes": ["Within 1.5 eV of the Fermi level the density of states, per eV and atom and averaged over about 0.1 eV, is highest (1.38) at the lower end of that range. Within 1.5 eV of the Fermi level it is lowest (0.29) at −0.05 eV."]}, "run_times": {"this_property": ["Our DFT code, r²SCAN single point with density of states, 2 runs (5 atoms, 9×9×9 k-mesh, 16×16×16 k-mesh for the density of states): 20 to 23 s each on 16 vCPUs (AMD EPYC).", "Of these, the runs added for the analysis of the shells (methods run: r²SCAN) used 5.3 vCPU-minutes.", "Of these, the runs added for the analysis of the Fermi level (methods run: r²SCAN) used 6.1 vCPU-minutes.", "A calculation may also rest on runs that weren't added for it."]}}